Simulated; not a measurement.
{"formula": "Ba2IrGa2", "space_group": "R-3m", "property": "magnetic moments under pressure", "method": {"name": "r²SCAN+rVV10, from cells of slightly less and more volume with the shape and atoms relaxed, at 0 K", "program": "dft", "known_error": "In our tests of r²SCAN on three strongly magnetic metals, the net moment's fall with pressure was within 12% of the measured one in two of them, but three times too small in YFe₂, and in 29 crystals whose d ln m/d ln V was 1 or more, another meta-GGA found no magnetic order in half, and typically differed by a factor of two in the rest."}, "notes": ["The values leave out spin–orbit coupling.", "The remaining notes are on the crystal's structure and ground state.", "r²SCAN+rVV10 can give a metal moments that are too large, or that the real one lacks, and can choose the wrong order."], "caution": "Some of these results are doubtful; see the notes after them.", "structure": {"cell": {"a": 4.291, "c": 29.159}, "sites": [["Ba", "6c", 0, 0, 0.4309], ["Ir", "3a", 0, 0, 0], ["Ga", "6c", 0, 0, 0.3121]], "relaxed_in": "r²SCAN+rVV10", "starting_structure": "a calculated one from the Alexandria database"}, "values": {"log_moment_slope_with_log_volume": 1.14, "hydrostatic_bulk_modulus_GPa": 22.5}, "ground_state": {"method": "r²SCAN+rVV10", "program": "dft", "energy_above_hull_meV_per_atom": 66, "magnetic_order": "antiferromagnetic"}, "notes_on_the_results": {"notes": ["With 2% less and more volume (steps of 0.02 in ln V), and the shape and atoms relaxed, in the same magnetic order, the pressure changes by +0.48 and −0.42 GPa, which is a bulk modulus of 22.5 GPa. Each 1% of volume changes a by 0.15% and c by 0.70%.", "The integral of the spin density's size, which is 0.21 μB per atom, changes by −1.94% when squeezed and by +2.64% when stretched, so d ln m/d ln V is 1.14.", "Its elastic constants didn't settle whether the structure is mechanically stable, and these results are for it with its symmetry kept.", "The remaining notes are on the crystal's structure and ground state.", "The crystal's strongest bonds, judged by their lengths, formed layers before its relaxation, and now form a three-dimensional network."]}, "run_times": {"this_property": ["r²SCAN+rVV10 relaxation in a fixed cell, 5 runs (10 atoms, 361 k-points, spin-polarised): from 21 s (1 step) to 57 s (4 steps) on 16 vCPUs (Intel Xeon), summing to 2.8 min."]}}